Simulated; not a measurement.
{"formula": "Y2Ag6Al", "space_group": "P-3m1", "property": "optical response and colour of a metal", "method": {"name": "r²SCAN", "program": "dft", "known_error": "In our tests on 21 metals, its reflectance near 633 nm missed the measured one by 4 percentage points in the median, but by 19 to 28 in copper, TiN and AuAl₂, and in an earlier test by 38 in VN."}, "notes": ["The spectrum is that of independent particles, without local fields or spin–orbit coupling. The free electrons' damping isn't calculated, but taken as 0.1 eV. The transitions between bands are smeared by 0.1 eV, and their lifetimes, which would smooth peaks and dips, are left out.", "A reflectance is a flat surface's at normal incidence, and the colour is that of its mirror reflection in daylight. They and ε are means over polarisations. The film is free-standing and has that mean ε, and the sunlight is AM1.5G. The sphere is far smaller than the wavelength, and a value for a range is a mean over photon energy.", "r²SCAN puts the filled d bands of Ag too high, so any transitions from them begin too low, in a true metal by some tenths of an eV.", "The lowest plasmon is taken as the first energy at which ε₁ rises through zero with an ε₂ under 2, or under 5 if that zero is sharp. The strongest peak of energy loss can lie far higher. Over 8 eV ε₁ often grazes zero, so the plasmon can be many eV wide, and another zero could have counted. Its energy hasn't been tested against measurement."], "values": {"unscreened_plasma_energy_of_free_electrons_eV": 4.4, "least_unscreened_plasma_energy_over_polarisations_eV": 4.02, "polarisation_of_plasmon_and_onset": "along c", "lowest_plasmon_eV": 9.77, "interband_onset_eV": null, "reflectance_percent": {"450 nm": 59, "550 nm": 77, "633 nm": 79, "650 nm": 79}, "permittivity_at_633_nm": {"ε1": -16, "ε2": 11}, "interband_ε2": {"0.5 eV": 123, "0.75 eV": 63, "1 eV": 55, "1.25 eV": 33, "1.5 eV": 24, "2 eV": 9.7, "3 eV": 4.2, "5 eV": 7.1}, "plasmonic_quality_−ε1/ε2_at_633_nm": 1.5, "colour_CIELAB": {"L*": 90, "a*": -4, "b*": 13, "C*": 13}, "sunlight_absorbed_by_an_opaque_piece_percent": 26, "daylight_through_a_10_nm_film_percent": 39, "width_of_hyperbolic_range_eV": 0.0, "absorption_of_a_small_sphere_in_water_um2_per_um3": {"400 to 700 nm": 36, "700 to 1350 nm": 2.8}, "mean_interband_ε2_from_800_to_2500_nm": 54}, "structure": {"cell": {"a": 5.874, "c": 6.074}, "sites": [["Y", "2d", "1/3", "2/3", 0.1415], ["Ag", "6i", 0.175, 0.825, 0.6773], ["Al", "1a", 0, 0, 0]], "relaxed_in": "r²SCAN", "starting_structure": "a calculated one from the Alexandria database"}, "ground_state": {"method": "r²SCAN", "program": "dft", "energy_above_hull_meV_per_atom": 66, "magnetic_order": "none"}, "notes_on_the_results": {"notes": ["The free electrons' plasma energy is 4.40 eV (4.0 across c and 5.1 along c). The plasmon is given for light polarised along c, where the crystal conducts best. That polarisation's ε₁ first rises through zero at 3.45 eV, but with an ε₂ of 3.0 that is too damped to count as a plasmon. With such a loss a zero counts only if its width is under a fifth of its energy, and this one's width is 0.78 eV. The lowest zero that is sharp, or has little loss, is the plasmon at 9.77 eV.", "Up to 8 eV, the mean ε₂ of the transitions between bands has a local peak of 7.7 at 5.2 eV. For light polarised along c, the ε₂ of the transitions between bands is already over 1 at 0.3 eV, the lowest energy that is looked at, so no onset is given. A clear window, in which it stays under 1 just above the plasmon, is looked for only where the plasmon lies under 5 eV.", "At 633 nm, depending on the polarisation, it reflects 76% across c and 84% along c, a contrast of 8 points.", "Between 0.5 and 5 eV, a small sphere of it in water absorbs with its most prominent peak at 3.04 eV, where its cross-section for each volume is 71 μm² per μm³ and ε is −1.6 + 3.4i for the polarisation that absorbs most. The sphere's plasmon needs ε₁ near −3.5 and a small ε₂.", "From 4.75 eV to 5.31 eV, ε₁ is negative for one polarisation and positive for another, and that is the widest of several such stretches. But to count as hyperbolic it has to be larger in size than ε₂ in both, and no such range is 0.05 eV wide. Within that stretch it comes nearest at 5.17 eV, where ε is −1.4 + 7.6i across c and 1.3 + 7.9i along c."]}, "run_times": {"this_property": ["r²SCAN single point with independent-particle optics (9 atoms, 448 k-points, 134 bands, k·p interpolation between the k-points): 70 s on 4 vCPUs (AMD EPYC)."]}}